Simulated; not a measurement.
{"formula": "Cs2MgZn3F12", "space_group": "R-3m", "property": "band gap", "method": {"name": "HSE06, without phonons or spin–orbit coupling", "program": "dft", "known_error": "In our tests HSE06 and r²SCAN disagreed on which magnets are half-metals, as on Co₂MnSi and Co₂FeSi, and we have no test of one spin's gap against measurement."}, "notes": ["HSE06 exaggerates a metal's splitting of the spins, and can make a half-metal of one that really has no such gap, or no moments.", "The calculation keeps the crystal's symmetry, so it could miss a gap that needs orbitals or charges to order, or atoms to pair.", "The remaining notes are on the crystal's structure and ground state.", "Without a U, r²SCAN can turn an insulating oxide or halide with moments into a metal.", "r²SCAN can give a metal moments that are too large, or that the real one lacks, and can choose the wrong order."], "values": {"band_gap_eV": 0.0, "gap_of_one_spin_eV": 8.31, "sizes_of_the_largest_moments_within_atomic_spheres_μB": {"Zn": 0.2, "F": 0.14}}, "structure": {"cell": {"a": 7.335, "c": 17.552}, "sites": [["Cs", "6c", 0, 0, 0.3745], ["Mg", "3a", 0, 0, 0], ["Zn", "9d", 0.5, 0, 0.5], ["F", "18h", 0.1289, 0.8711, 0.1883], ["F", "18h", 0.1309, 0.8691, 0.9393]], "relaxed_in": "r²SCAN", "starting_structure": "a calculated one from the Alexandria database"}, "ground_state": {"method": "r²SCAN", "program": "dft", "energy_above_hull_meV_per_atom": 5, "band_gap_eV": 0.0, "magnetic_order": "ferromagnetic"}, "notes_on_the_results": {"notes": ["It is a half-metal in HSE06: the majority spin has a gap of 8.31 eV, with the Fermi level about 1.0 eV above the gap's lower edge.", "In r²SCAN it is a half-metal too.", "The remaining notes are on the crystal's structure and ground state.", "The ground state's Fermi level lies about 0.5 eV below a gap of about 6.0 eV, with 2 holes between them for every 18 atoms."]}, "run_times": {"this_property": ["HSE06 single point with band energies (18 atoms, 4×4×4 k-mesh, bands at 4 k-points, spin-polarised): 83 s on 16 vCPUs (AMD EPYC)."]}}